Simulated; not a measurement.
{"material": "HfO2 with Lu on 6.25% of the cation sites and compensating vacancies on 1.56% of the O sites, as a (001) film at -2% biaxial strain", "series": ["HfO2 with 2 X on cation sites and 1 anion vacancy, in a cell of 32 formula units, as a (001) film at -2% strain: the element X changes", "Fluorite oxides with 2 Lu on cation sites and 1 anion vacancy, in a cell of 32 formula units, as a (001) film at -2% strain: the host changes", "HfO2 with 2 Lu on cation sites and 1 anion vacancy, in a cell of 32 formula units, as a (001) film: the strain changes"], "method": "Plane-wave PAW DFT in our DFT code, with static nuclei, in a neutral periodic cell of 32 formula units, Hf30Lu2O63. Structures were searched with the learned potential PET-MAD, which also proposed the steps, and relaxed on r²SCAN+rVV10's forces at the k-point (¼, ¼, ¼). Values in r²SCAN, PBEsol and LDA are each relaxed again in that functional, on its own lattice, and HSE06's are single points on the r²SCAN+rVV10 structures. Energies, gaps and charges are taken on four k-points that include Γ, after a search for lower electronic states, which also tries spin in the main method, and in the others if the gap is narrow. A gap is between the last filled and the first empty level there, a defect's included. The smooth cutoff is centred at 570 eV, or 510 eV in HSE06. The film is a bulk cell with no surfaces, whose plane is held at this strain from the same composition's stress-free polar phase (positive is tensile). It can stretch and shear out of that plane. The polar phase's long axis is a, its polar and spacer layers alternate along b, and its polar axis is c. Space groups are those of the pure oxides. Each phase was tested for a plateau by relaxing its atoms further, towards 0.001 eV/Å, and then its cell if they moved, and any fall of over 0.5 meV per formula unit was kept. The cations are in one fixed quasi-random arrangement. Coordinations are Hoppe's effective ones, with their weighted bond lengths. PET-MAD tried each compensating vacancy or guest anion on each site in turn, separately in each stress-free phase. The search for the tetragonal phase leans against forms in which Hf and Zr lose their eighth bond, and of two searches for a sevenfold phase, one that keeps it whole is preferred to one that half collapses. Each rival phase is clamped to the same plane, in the lowest of the orientations that fit it best. The polar phase has the film's named orientation, and is listed again in its own lowest one, which is the fair match for its rivals. Lattices are in the first one's axes. The orientations that are tried follow the pure phase's shape and symmetry, so with dopants or vacancies an untried one can lie lower. The other methods keep the main one's orientations, which needn't be their lowest, as the functionals differ in how far they favour a denser one. A phase that wasn't found may last in an orientation that fits less well. Two cells' levels are lined up by the mean electrostatic potential at their O atoms. There is no vibrational, surface or interface energy.", "known_errors": ["The checks against measurements give mean differences, for r²SCAN+rVV10 unless another method is named. Our marks were set beforehand. A value's is in brackets, and changes between compositions or stresses have to be within 50% of their size, with 80% going the right way.", "The polar phase's lattice constants, against measured ones of HfO2 with Ce, Y or Zr and of ZrO2: 0.6% off on 16 values (mark 1%). This met our marks.", "The HSE06 gap, against a film of Hf0.5Zr0.5O2: 6% too high on 1 value (mark 10%). This met our marks.", "The tetragonal phase's energy over the monoclinic's at 0 K, against the heats of that change in hot HfO2 and ZrO2: 28% too high on 2 values (mark 30%); the change is 98% off. This missed our marks.", "Whether the dopants with which one lab found a high remanent polarisation (Y, La, Sr, Ba, Nd, Sm and Er) favour polar over monoclinic HfO2, at 6.25%, more than those with a low one (Al, Ga, In, Mg, Co and Ni): 42 of 42 pairs go the right way. This met our marks. The order within either group wasn't tested.", "Which way HfO2's phases move with more Y, Sr, Ba, Mg or Ce, against experiment: 5 of 6 go the right way. This met our marks. The wrong one is Mg's.", "Other dopants weren't checked, nor the effects of vacancies or strain.", "VASP's r²SCAN+rVV10 differs by 6% on 23 energies (of 36 meV per formula unit on average).", "In undoped crystals, on 33 energies (of 47 meV per formula unit on average), the differences from the RPA are 6% for r²SCAN+rVV10, 33% for r²SCAN, 13% for PBEsol, 35% for LDA and 50% for HSE06.", "A doped cell's stress-free phases are searched twice, the second time harder. So a lower form may remain.", "Another quasi-random arrangement of the dopants changed 84 energies between phases by 24% on average, and 28 meV per formula unit at most."], "doubts": ["Some of these results are doubtful; see the notes after them."], "energy_over_the_polar_phase_meV_per_formula_unit": {"monoclinic (P2₁/c)": {"r²SCAN+rVV10": -27.6, "r²SCAN": -42.9, "PBEsol": -41.9, "LDA": -31.0, "HSE06": -46.6, "methods_agree_on_the_sign": "yes"}, "antipolar orthorhombic (Pbca)": {"r²SCAN+rVV10": -47.0, "r²SCAN": -42.3, "PBEsol": -42.9, "LDA": -46.3, "HSE06": -51.8, "methods_agree_on_the_sign": "yes"}, "tetragonal (P4₂/nmc)": {"r²SCAN+rVV10": 39.0, "r²SCAN": 45.0, "PBEsol": 35.5, "LDA": 22.3, "HSE06": 32.1, "methods_agree_on_the_sign": "yes"}, "non-polar orthorhombic (Pbcn)": {"r²SCAN+rVV10": 53.2, "r²SCAN": 13.6, "PBEsol": 50.1, "HSE06": -12.5, "methods_agree_on_the_sign": "no among these, but there is no value in LDA"}, "best-oriented polar": {"r²SCAN+rVV10": -25.3, "r²SCAN": -24.2, "PBEsol": -24.2, "LDA": -25.5, "HSE06": -35.1, "methods_agree_on_the_sign": "yes"}}, "lowest_of_these": {"r²SCAN+rVV10": "antipolar", "r²SCAN": "monoclinic or antipolar (within 2 meV)", "PBEsol": "antipolar or monoclinic (within 2 meV)", "LDA": "antipolar", "HSE06": "antipolar"}, "changes": {"from": "HfO2 with Lu on 6.25% of the cation sites and compensating vacancies on 1.56% of the O sites, as a (001) film at 0% biaxial strain", "the monoclinic (P2₁/c) phase's energy over that of the polar phase in the film's named orientation, in meV per formula unit": {"r²SCAN+rVV10": 4.9, "r²SCAN": 3.6, "PBEsol": 5.5, "LDA": 6.7, "HSE06": 4.5, "methods_agree_on_the_sign": "yes"}, "the antipolar orthorhombic (Pbca) phase's energy over that of the polar phase in the film's named orientation, in meV per formula unit": {"r²SCAN+rVV10": -33.4, "r²SCAN": -32.2, "PBEsol": -31.8, "LDA": -33.4, "HSE06": -41.8, "methods_agree_on_the_sign": "yes"}, "the best-oriented polar phase's energy over that of the polar phase in the film's named orientation, in meV per formula unit": {"r²SCAN+rVV10": -25.3, "r²SCAN": -24.2, "PBEsol": -24.2, "LDA": -25.5, "HSE06": -35.1, "methods_agree_on_the_sign": "yes"}, "the polar phase's gap, in eV": {"r²SCAN+rVV10": -0.06, "r²SCAN": -0.06, "PBEsol": -0.07, "LDA": -0.07, "HSE06": -0.04, "methods_agree_on_the_sign": "yes"}, "the polar phase's last filled and first empty levels, in eV": {"HSE06": [0.08, 0.03]}}, "phases": {"polar orthorhombic (Pca2₁)": {"search": "PET-MAD relaxed 17 starts, of which 17 kept this phase, and r²SCAN+rVV10 refined 1.", "r²SCAN+rVV10": {"a_b_c_A": [5.134, 4.929, 5.136], "angles_deg": [89.7, 89.9, 90.0], "volume_per_cation_site_A3": 32.48, "by_element": {"Lu": {"coordination": 6.3, "bond_A": 2.196, "bader_charge_e": 2.2}, "Hf": {"coordination": 6.7, "bond_A": 2.113, "bader_charge_e": 2.72}, "O": {"coordination": 3.4, "bond_A": 2.115, "bader_charge_e": -1.37}}, "mean_anion_shifts_from_fluorite_A": {"tetragonal_along_a": 0.329, "polar_along_c": 0.285, "antipolar_along_c": 0.285}, "mean_stress_in_the_plane_GPa": -10.1, "rms_shift_from_the_pure_phase_A": 0.09}, "r²SCAN": {"a_b_c_A": [5.149, 4.94, 5.149], "angles_deg": [89.7, 89.9, 90.0]}, "PBEsol": {"a_b_c_A": [5.131, 4.928, 5.136], "angles_deg": [89.7, 89.9, 90.0]}, "LDA": {"a_b_c_A": [5.085, 4.888, 5.094], "angles_deg": [89.7, 89.9, 90.0]}, "gap_eV": {"r²SCAN+rVV10": 3.75, "r²SCAN": 3.85, "PBEsol": 3.35, "LDA": 3.3, "HSE06": 4.92}, "lowest_sites_found": [{"what": "anion vacancy", "bonded_sites": ["Hf", "Hf", "Lu"], "nearest_dopant_A": 2.0}]}, "monoclinic (P2₁/c)": {"search": "PET-MAD relaxed 20 starts, of which 20 kept this phase, and r²SCAN+rVV10 refined 4.", "r²SCAN+rVV10": {"a_b_c_A": [5.134, 4.929, 5.344], "angles_deg": [98.0, 90.0, 90.0], "volume_per_cation_site_A3": 33.47, "by_element": {"Lu": {"coordination": 6.2, "bond_A": 2.18, "bader_charge_e": 2.19}, "Hf": {"coordination": 6.6, "bond_A": 2.106, "bader_charge_e": 2.71}, "O": {"coordination": 3.4, "bond_A": 2.109, "bader_charge_e": -1.36}}, "mean_stress_in_the_plane_GPa": -9.9}, "r²SCAN": {"a_b_c_A": [5.149, 4.94, 5.375], "angles_deg": [98.1, 90.0, 90.0]}, "PBEsol": {"a_b_c_A": [5.131, 4.928, 5.358], "angles_deg": [98.3, 90.0, 90.0]}, "LDA": {"a_b_c_A": [5.085, 4.888, 5.311], "angles_deg": [98.4, 90.0, 90.0]}, "gap_eV": {"r²SCAN+rVV10": 3.99, "r²SCAN": 4.09, "PBEsol": 3.59, "LDA": 3.5, "HSE06": 5.18}, "last_filled_and_first_empty_levels'_shifts_from_the_polar_phase_eV": {"HSE06": [-0.13, 0.13]}, "lowest_sites_found": [{"what": "anion vacancy", "bonded_sites": ["Hf", "Hf", "Lu"], "nearest_dopant_A": 2.0}]}, "antipolar orthorhombic (Pbca)": {"search": "PET-MAD relaxed 17 starts, of which 17 kept this phase, and r²SCAN+rVV10 refined 1.", "r²SCAN+rVV10": {"a_b_c_A": [5.134, 4.929, 5.238], "angles_deg": [90.3, 89.9, 90.0], "volume_per_cation_site_A3": 33.13, "by_element": {"Lu": {"coordination": 6.4, "bond_A": 2.214, "bader_charge_e": 2.2}, "Hf": {"coordination": 6.7, "bond_A": 2.131, "bader_charge_e": 2.73}, "O": {"coordination": 3.4, "bond_A": 2.132, "bader_charge_e": -1.37}}, "mean_stress_in_the_plane_GPa": -0.1}, "r²SCAN": {"a_b_c_A": [5.149, 4.94, 5.25], "angles_deg": [90.3, 89.9, 90.0]}, "PBEsol": {"a_b_c_A": [5.131, 4.928, 5.237], "angles_deg": [90.3, 89.9, 90.0]}, "LDA": {"a_b_c_A": [5.085, 4.888, 5.194], "angles_deg": [90.3, 89.9, 90.0]}, "gap_eV": {"r²SCAN+rVV10": 3.87, "r²SCAN": 3.99, "PBEsol": 3.49, "LDA": 3.41, "HSE06": 5.07}, "last_filled_and_first_empty_levels'_shifts_from_the_polar_phase_eV": {"HSE06": [-0.16, -0.01]}, "lowest_sites_found": [{"what": "anion vacancy", "bonded_sites": ["Hf", "Hf", "Lu"], "nearest_dopant_A": 2.0}]}, "tetragonal (P4₂/nmc)": {"search": "PET-MAD relaxed 19 starts, of which 18 kept this phase, and r²SCAN+rVV10 refined 2.", "r²SCAN+rVV10": {"a_b_c_A": [5.134, 4.929, 5.104], "angles_deg": [90.5, 89.9, 90.0], "volume_per_cation_site_A3": 32.28, "by_element": {"Lu": {"coordination": 7.7, "bond_A": 2.268, "bader_charge_e": 2.23}, "Hf": {"coordination": 6.8, "bond_A": 2.132, "bader_charge_e": 2.73}, "O": {"coordination": 3.5, "bond_A": 2.14, "bader_charge_e": -1.37}}, "mean_stress_in_the_plane_GPa": -7.8, "rms_shift_from_the_pure_phase_A": 0.13, "share_of_Hf_and_Zr_with_eight_bonds_of_those_that_vacancies_allow": 0.99}, "r²SCAN": {"a_b_c_A": [5.149, 4.94, 5.118], "angles_deg": [90.5, 89.8, 90.0]}, "PBEsol": {"a_b_c_A": [5.131, 4.928, 5.102], "angles_deg": [90.5, 89.9, 90.0]}, "LDA": {"a_b_c_A": [5.085, 4.888, 5.056], "angles_deg": [90.4, 89.9, 90.0]}, "gap_eV": {"r²SCAN+rVV10": 4.72, "r²SCAN": 4.78, "PBEsol": 4.15, "LDA": 4.06, "HSE06": 5.94}, "last_filled_and_first_empty_levels'_shifts_from_the_polar_phase_eV": {"HSE06": [-0.03, 0.98]}, "lowest_sites_found": [{"what": "anion vacancy", "bonded_sites": ["Hf", "Hf", "Hf", "Hf"], "nearest_dopant_A": 4.0}]}, "non-polar orthorhombic (Pbcn)": {"search": "PET-MAD relaxed 17 starts, of which 17 kept this phase, and r²SCAN+rVV10 refined 1.", "r²SCAN+rVV10": {"a_b_c_A": [5.134, 4.929, 5.662], "angles_deg": [90.0, 90.8, 90.0], "volume_per_cation_site_A3": 35.81, "by_element": {"Lu": {"coordination": 5.4, "bond_A": 2.18, "bader_charge_e": 2.22}, "Hf": {"coordination": 5.7, "bond_A": 2.073, "bader_charge_e": 2.73}, "O": {"coordination": 2.9, "bond_A": 2.078, "bader_charge_e": -1.37}}, "mean_stress_in_the_plane_GPa": -3.3}, "r²SCAN": {"a_b_c_A": [5.149, 4.94, 5.724], "angles_deg": [90.1, 90.4, 90.0]}, "PBEsol": {"a_b_c_A": [5.131, 4.928, 5.679], "angles_deg": [90.1, 90.8, 90.0]}, "gap_eV": {"r²SCAN+rVV10": 4.01, "r²SCAN": 4.04, "PBEsol": 3.68, "HSE06": 5.2}, "last_filled_and_first_empty_levels'_shifts_from_the_polar_phase_eV": {"HSE06": [-0.35, -0.07]}, "lowest_sites_found": [{"what": "anion vacancy", "bonded_sites": ["Hf", "Hf", "Lu"], "nearest_dopant_A": 2.0}]}, "best-oriented polar": {"search": "PET-MAD relaxed 18 starts, of which 18 kept this phase, and r²SCAN+rVV10 refined 1.", "r²SCAN+rVV10": {"a_b_c_A": [5.134, 4.929, 5.26], "angles_deg": [90.2, 89.8, 90.0], "volume_per_cation_site_A3": 33.27, "by_element": {"Lu": {"coordination": 6.3, "bond_A": 2.213, "bader_charge_e": 2.2}, "Hf": {"coordination": 6.7, "bond_A": 2.127, "bader_charge_e": 2.73}, "O": {"coordination": 3.4, "bond_A": 2.129, "bader_charge_e": -1.37}}, "mean_stress_in_the_plane_GPa": -1.2}, "r²SCAN": {"a_b_c_A": [5.149, 4.94, 5.276], "angles_deg": [90.2, 89.8, 90.0]}, "PBEsol": {"a_b_c_A": [5.131, 4.928, 5.258], "angles_deg": [90.2, 89.8, 90.0]}, "LDA": {"a_b_c_A": [5.085, 4.888, 5.211], "angles_deg": [90.2, 89.8, 90.0]}, "gap_eV": {"r²SCAN+rVV10": 3.82, "r²SCAN": 3.93, "PBEsol": 3.44, "LDA": 3.38, "HSE06": 4.99}, "last_filled_and_first_empty_levels'_shifts_from_the_polar_phase_eV": {"HSE06": [-0.09, -0.03]}}}, "r²SCAN+rVV10_structure_of_the_polar_phase": {"cell_A": [[10.267, 0.0, 0.0], [0.0, 9.857, 0.0], [0.025, 0.052, 10.271]], "fractional_positions": {"Lu": "0.0141 0.0060 0.0024; 0.2313 0.5179 0.2582", "Hf": "0.0168 0.0101 0.4980; 0.9830 0.2421 0.2484; 0.9812 0.2399 0.7495; 0.0177 0.5099 0.0004; 0.0156 0.5106 0.5025; 0.9829 0.7415 0.2494; 0.9817 0.7397 0.7502; 0.2343 0.0140 0.2521; 0.2310 0.0066 0.7467; 0.2596 0.2322 0.9829; 0.2658 0.2404 0.5021; 0.2325 0.5097 0.7487; 0.2658 0.7409 0.9976; 0.2665 0.7435 0.5019; 0.5163 0.0090 0.0039; 0.5177 0.0067 0.5035; 0.5006 0.2352 0.2594; 0.4847 0.2399 0.7512; 0.5140 0.5105 0.9971; 0.5145 0.5128 0.4976; 0.4821 0.7421 0.2483; 0.4833 0.7401 0.7500; 0.7392 0.0074 0.2504; 0.7336 0.0090 0.7520; 0.7675 0.2410 0.9997; 0.7693 0.2414 0.5017; 0.7311 0.5120 0.2490; 0.7318 0.5093 0.7486; 0.7677 0.7378 0.9965; 0.7669 0.7408 0.5000", "O": "0.1387 0.1535 0.1259; 0.1211 0.1530 0.3743; 0.1284 0.1476 0.6225; 0.1219 0.1490 0.8667; 0.0739 0.4055 0.1757; 0.1820 0.4133 0.4454; 0.0623 0.4142 0.6868; 0.1880 0.4132 0.9351; 0.1247 0.6572 0.1223; 0.1176 0.6521 0.3779; 0.1305 0.6478 0.6253; 0.1192 0.6443 0.8733; 0.0660 0.9177 0.2001; 0.1892 0.9186 0.4363; 0.0642 0.9108 0.6788; 0.1885 0.9084 0.9236; 0.3809 0.1375 0.1283; 0.3739 0.1058 0.3759; 0.3817 0.1045 0.6250; 0.3700 0.0972 0.8740; 0.4227 0.3491 0.4122; 0.3146 0.3359 0.6838; 0.4302 0.3385 0.9324; 0.3801 0.6040 0.1232; 0.3728 0.6134 0.3795; 0.3799 0.6020 0.6256; 0.3688 0.6036 0.8732; 0.3193 0.8487 0.1738; 0.4351 0.8423 0.4299; 0.3171 0.8377 0.6804; 0.4388 0.8368 0.9329; 0.6358 0.1458 0.1279; 0.6243 0.1445 0.3800; 0.6318 0.1478 0.6277; 0.6160 0.1467 0.8788; 0.5516 0.4114 0.1790; 0.6773 0.4074 0.4264; 0.5635 0.4106 0.6775; 0.6815 0.4107 0.9298; 0.6286 0.6472 0.1243; 0.6192 0.6487 0.3739; 0.6287 0.6468 0.6231; 0.6200 0.6473 0.8730; 0.5637 0.9181 0.1868; 0.6864 0.9119 0.4331; 0.5645 0.9124 0.6832; 0.6834 0.9137 0.9360; 0.8793 0.1090 0.1298; 0.8707 0.1038 0.3767; 0.8806 0.1020 0.6246; 0.8640 0.1080 0.8722; 0.8129 0.3423 0.1822; 0.9330 0.3408 0.4302; 0.8145 0.3394 0.6794; 0.9365 0.3370 0.9333; 0.8789 0.6013 0.1242; 0.8672 0.6025 0.3734; 0.8786 0.6031 0.6247; 0.8683 0.5962 0.8733; 0.8160 0.8383 0.1774; 0.9347 0.8374 0.4335; 0.8125 0.8371 0.6822; 0.9307 0.8299 0.9254"}}, "notes_on_the_results": {"doubts": ["In LDA, the Pbcn phase relaxed to a structure nearer to the polar phase. It ended 0.08 Å rms from the pure polar phase, with 0 atoms over 0.7 Å from its sites, and 5% of the way to another variant of it."]}, "run_times": ["one phase's search with PET-MAD, and its r²SCAN+rVV10 relaxations in our DFT code, 10 runs (95 atoms): 421 to 2,477 s each on 8 vCPUs (AMD EPYC).", "tighter r²SCAN+rVV10 relaxations of the phases in our DFT code, 7 runs (95 atoms): 58 to 92 s each on 8 vCPUs (AMD EPYC, AMD EPYC 9755).", "one phase's r²SCAN+rVV10 relaxations in our DFT code as a clamped film, with starts and steps from PET-MAD, 6 runs (95 atoms): 196 to 1,992 s each on 8 vCPUs (AMD EPYC 9755, Intel Xeon).", "r²SCAN+rVV10 single points in our DFT code, with a search for lower electronic states and Bader charges (95 atoms): 2,628 s on 8 vCPUs (AMD EPYC 9755).", "the phases, bands and saddle relaxed again in r²SCAN, in our DFT code, with steps from PET-MAD (95 atoms): 2,653 s on 8 vCPUs (AMD EPYC 9755).", "tighter r²SCAN relaxations of the phases in our DFT code (95 atoms): 493 s on 8 vCPUs (AMD EPYC 9755).", "r²SCAN single points in our DFT code, with a search for lower electronic states (95 atoms): 1,354 s on 8 vCPUs (AMD EPYC 9755).", "the phases, bands and saddle relaxed again in PBEsol, in our DFT code, with steps from PET-MAD (95 atoms): 1,670 s on 8 vCPUs (AMD EPYC 9755).", "tighter PBEsol relaxations of the phases in our DFT code (95 atoms): 452 s on 8 vCPUs (AMD EPYC 9755).", "PBEsol single points in our DFT code, with a search for lower electronic states (95 atoms): 388 s on 8 vCPUs (AMD EPYC 9755).", "the phases, bands and saddle relaxed again in LDA, in our DFT code, with steps from PET-MAD (95 atoms): 2,106 s on 8 vCPUs (AMD EPYC 9755).", "tighter LDA relaxations of the phases in our DFT code (95 atoms): 269 s on 8 vCPUs (AMD EPYC 9755).", "LDA single points in our DFT code, with a search for lower electronic states (95 atoms): 254 s on 8 vCPUs (AMD EPYC 9755).", "HSE06 single points in our DFT code, with a search for lower electronic states (95 atoms): 91 s on one H100."]}